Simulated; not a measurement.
{"formula": "ScPt9Sb2", "space_group": "P4/mmm", "property": "electric field gradients and quadrupole couplings", "method": {"name": "r²SCAN", "program": "dft", "known_error": "These runs use's own PAW data, which differ from the ground state's."}, "notes": ["The gradients are for atoms at rest. Vzz is the tensor's principal value of largest size. A coupling is the size of eQVzz/h, for the isotope's tabulated quadrupole moment Q (Stone, IAEA, INDC(NDS)-0833, 2021). A site's number counts its element's sites in the structure's order.", "Spin–orbit coupling is left out, which can move the gradients at and beside Pt and Sb. In our tests it moved some heavy elements' by next to nothing, and Bi's in Bi₂Se₃ by over half."], "caution": "Some of these results are doubtful; see the notes after them.", "values": {"sites": {"Sc": {"Vzz_1e21_V_per_m2": 0.11, "asymmetry": 0.0, "isotope": "45Sc", "quadrupole_coupling_size_MHz": 0.601, "highest_NQR_line_MHz": 0.129}, "Pt1": {"Vzz_1e21_V_per_m2": -10.6, "asymmetry": 0.0, "Vzz_axis": "along c"}, "Pt2": {"Vzz_1e21_V_per_m2": -19.9, "asymmetry": 0.02, "Vzz_axis": "at right angles to c"}, "Pt3": {"Vzz_1e21_V_per_m2": -20.3, "asymmetry": 0.0, "Vzz_axis": "along c"}, "Pt4": {"Vzz_1e21_V_per_m2": -15.5, "asymmetry": 0.11, "Vzz_axis": "at right angles to c"}, "Sb": {"Vzz_1e21_V_per_m2": 2.59, "asymmetry": 0.0, "isotope": "121Sb", "quadrupole_coupling_size_MHz": 34.0, "highest_NQR_line_MHz": 10.2}}}, "structure": {"cell": {"a": 4.019, "c": 12.142}, "sites": [["Sc", "1a", 0, 0, 0], ["Pt", "1c", 0.5, 0.5, 0], ["Pt", "2e", 0, 0.5, 0.5], ["Pt", "2h", 0.5, 0.5, 0.3347], ["Pt", "4i", 0, 0.5, 0.163], ["Sb", "2g", 0, 0, 0.3275]], "relaxed_in": "r²SCAN", "starting_structure": "a calculated one from the Alexandria database"}, "ground_state": {"method": "r²SCAN", "program": "dft", "energy_above_hull_meV_per_atom": 93, "magnetic_order": "none"}, "notes_on_the_results": {"notes": ["By Löwdin's projections in the DFT code, Pt2's d orbitals hold 9.11 electrons, and dxy + dx²−y² − (dxz + dyz)/2 − dz² is −0.01, with z along the axis of Vzz; Pt3's d orbitals hold 9.11 electrons, and dxy + dx²−y² − (dxz + dyz)/2 − dz² is −0.02, with z along the axis of Vzz; Pt4's d orbitals hold 9.07 electrons, and dxy + dx²−y² − (dxz + dyz)/2 − dz² is 0.00, with z along the axis of Vzz. These counts move charge from anions to cations, so they compare only between sites with like neighbours, and to about 0.03 electron. A positive imbalance makes Vzz more positive, but uneven p orbitals, which aren't counted, often outweigh it.", "The gradient at Pt1, Pt2, Pt3 and Pt4 is what is left of large parts that cancel.", "At Sc and Sb, a coarser mesh of k-points may change the gradient by up to a quarter, or by 0.04 × 10²¹ V/m² where it is small.", "We haven't compared a gradient at Pt1, Pt2, Pt3 and Pt4 with measurement, so the known error doesn't cover it."]}, "run_times": {"this_property": ["r²SCAN single point with electric field gradients (12 atoms, 968 k-points): 54 s on 4 vCPUs (Intel Xeon).", "r²SCAN single point with electric field gradients on a coarser k-mesh as a check (12 atoms, 432 k-points): 57 s on 4 vCPUs (Intel Xeon).", "r²SCAN single point (12 atoms, 432 k-points): 42 s on 4 vCPUs (Intel Xeon).", "Together these used 10 vCPU-minutes."]}}